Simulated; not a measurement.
{"material": "amorphous SiO₂/largely crystalline HfO₂ with an oxide layer of Nd, at 3.6×10¹⁴ cations/cm²", "family": "thinner and thicker dipole layers between amorphous silica and largely crystalline hafnia", "design": {"dopant": "Nd", "codopant": null, "share": 50, "cations": 4}, "added_cations_1e14_per_cm2": {"Nd": 3.63}, "method": "Learned potentials made this structure. NEP89 quenched the two films, and PET-MAD relaxed them, and then, with every mass set to 25 u, melted the middle of the stack at 5000 K, held it at 3200 K for 4.5 ps, cooled it to 1400 K in 9 ps and then to 100 K, and relaxed it. r²SCAN in our DFT code at 500 eV (PAW, Γ point, dipole correction) then relaxed it for up to 12 steps, towards 0.12 eV/Å. Atoms tagged 0 stayed where the potentials put them, and those tagged 2 moved as one body. The undoped stacks' and crystalline oxides' values were calculated beforehand in our DFT code, with the same PAW files. A threshold shift is the vacuum step of a blank, which is the same stack with a layer of HfO₂, less this stack's. The learned potential is poor for open 4f shells, so it melted La in place of Nd, and only the DFT relaxation tells the two apart. There Nd is trivalent, with its 4f electrons held in the core, so their levels are left out of the gap. The blank's layer has as many cations as this one. What HSE06 adds to the blank is taken from a blank with eight. No cell was tested for whether bonds still join the silica to the hafnia.", "check_against_measurements": "At this dose the method failed its check. With La, Al and Y, mean shifts from the blank were 0.165 V off, where predicting no shift gives 0.166, though the three came out in the measured order. From the stack with no layer, which wasn't the check's zero, they were 0.05 V off. The measured values were interpolated or scaled from other doses, and the other elements and quantities are unchecked at this one. No measured shift was compared for Nd.", "limits": "There is no silicon channel, gate metal or fixed charge, and the layer was put at the interface by hand. The potentials have no explicit long-range electrostatics. PET-MAD's energies favour large dipoles more than r²SCAN's do, so it probably exaggerates differences between layers. The slab's free faces can set its gap. The melt's height is fixed by an assumed volume for each oxide, which the added thickness mostly repeats.", "note": "This is one small glass. Its step scatters from glass to glass by 0.6 to 1.2 V, depending on the layer, so only the mean of many is a prediction. A state's shares are as our DFT code divides it among the atoms, and another division would give other shares.", "caution": "Some of these results are doubtful; see the notes after them.", "zero_of_the_shifts": "The blank only adds HfO₂ to HfO₂, which should shift nothing, yet its vacuum step lies 0.21 ± 0.05 V from that of the stack with no layer, for an unknown cause. So the zero of these shifts is unsure by about that much, and those from the blank were mostly more negative than the measured ones.", "threshold_shift_of_all_cells_V": {"mean": -0.3, "standard_error": 0.073, "cells": 127, "mean_from_the_stack_with_no_layer": -0.086}, "r2SCAN": {"vacuum_step_hafnia_less_silica_eV": -0.298, "slab_gap_eV": 3.852, "highest_filled_state_shares": {"O": 0.95, "Si": 0.0, "Hf": 0.05, "Nd": 0.0}, "lowest_empty_state_shares": {"O": 0.48, "Si": 0.01, "Hf": 0.5, "Nd": 0.01}, "threshold_shift_V": -0.216, "largest_force_left_eV_per_angstrom": 0.099, "dopants": {"Nd": {"effective_coordination_number": 5.59, "oxygen_bond_angstrom": 2.398, "share_of_its_oxygens_on_Si": 0.32, "share_of_its_oxygens_on_Hf": 0.84}}, "Si_O_Si_bridges": 44, "oxygens_on_one_Si": 8, "O_O_bonds": 0}, "structure_from_the_learned_potentials": {"cell_angstrom": [10.5, 10.5, 28.0], "elements": "O O O Si O O Si O O Si Si Si O O Si Si O Si O Si O Si Si Si O O Si O Si O O O Si Si O O Si O O Si O O Si O O O O O O O O O O Si O Si Si O O Si O O O O O O O O Si O O O O Hf Hf O O O O O O O O Hf Hf O O Hf O O O Hf O O O O Hf Hf O O O O Hf O Hf O O O Hf O Hf Hf O O O O O Hf Hf Hf O O O Hf Hf O O Hf O Hf O O O Hf O Hf O O O O Hf O Hf O Nd Nd O O Nd Nd O O O O", "tags": "0110111100111100010000100000110111010111101111010000110011100111100010102121122122212112121111111122221112222122121112211221221112222211211222111111111111", "positions_angstrom": [[9.99, 1.163, 5.352], [6.483, 1.441, 10.596], [3.132, 7.172, 14.966], [6.334, 0.602, 7.141], [10.404, 8.366, 9.287], [7.739, 5.453, 12.368], [8.207, 4.006, 11.832], [0.378, 9.452, 11.491], [8.33, 4.993, 7.844], [7.31, 4.896, 9.108], [10.445, 1.615, 9.184], [4.077, 8.488, 9.765], [8.194, 9.864, 10.856], [0.597, 2.606, 10.247], [10.016, 8.405, 7.732], [2.273, 7.023, 6.962], [2.165, 5.665, 6.064], [7.593, 6.806, 11.474], [5.89, 4.426, 8.428], [10.462, 2.546, 6.141], [2.137, 4.033, 8.133], [7.879, 7.685, 5.918], [4.518, 2.714, 16.836], [8.198, 4.75, 6.227], [9.816, 9.944, 7.231], [5.176, 10.099, 6.589], [4.969, 8.501, 6.811], [7.59, 0.715, 6.123], [6.027, 1.986, 12.035], [7.27, 6.328, 9.933], [8.616, 7.689, 7.356], [4.577, 2.75, 11.894], [0.693, 3.842, 11.234], [9.281, 9.223, 11.899], [2.608, 6.528, 8.487], [7.896, 3.888, 10.238], [9.007, 10.452, 5.906], [9.916, 1.693, 18.296], [1.982, 3.571, 12.197], [7.618, 0.532, 9.906], [0.053, 8.199, 14.748], [3.49, 7.952, 6.367], [4.962, 8.35, 11.959], [8.965, 7.625, 11.771], [8.906, 1.429, 9.573], [5.83, 0.835, 13.123], [8.546, 9.016, 5.155], [9.819, 3.896, 12.119], [6.987, 0.029, 8.506], [0.841, 7.789, 7.011], [8.214, 6.169, 5.384], [1.482, 3.083, 5.78], [4.107, 7.327, 10.945], [3.548, 4.037, 11.901], [6.249, 7.796, 6.073], [5.566, 3.624, 7.029], [2.349, 5.129, 9.332], [4.419, 8.805, 13.397], [0.873, 0.314, 9.281], [2.477, 4.132, 6.548], [10.492, 2.224, 7.723], [7.293, 2.904, 12.592], [4.874, 9.541, 10.787], [2.522, 8.972, 9.652], [6.423, 7.697, 12.102], [5.664, 2.043, 7.342], [4.088, 3.887, 6.401], [4.992, 8.235, 8.4], [0.986, 9.378, 9.976], [6.736, 4.058, 5.98], [1.009, 5.153, 10.294], [9.41, 3.754, 5.797], [3.581, 0.436, 20.832], [8.595, 8.021, 15.551], [2.169, 5.693, 21.316], [5.109, 4.017, 17.655], [2.465, 9.375, 19.213], [8.789, 2.194, 22.796], [8.791, 9.19, 22.797], [0.383, 4.06, 17.748], [1.054, 0.444, 21.031], [6.305, 3.945, 21.032], [0.732, 9.194, 22.843], [4.956, 8.079, 15.443], [10.085, 0.443, 22.424], [5.436, 5.927, 15.697], [8.931, 9.744, 16.298], [2.17, 9.193, 21.317], [7.844, 5.668, 19.102], [8.79, 5.695, 22.799], [8.018, 4.073, 16.99], [0.028, 10.398, 14.86], [6.86, 0.53, 17.406], [3.521, 4.665, 10.382], [7.651, 2.237, 19.257], [3.946, 4.892, 13.196], [2.925, 7.434, 18.463], [9.033, 3.595, 18.654], [8.833, 7.438, 20.839], [3.54, 9.191, 22.79], [8.833, 0.439, 20.84], [0.731, 2.194, 22.844], [1.152, 6.94, 15.879], [6.834, 8.522, 14.821], [8.805, 7.619, 18.672], [6.306, 0.446, 21.031], [3.58, 3.94, 20.833], [1.052, 3.943, 21.028], [4.833, 7.443, 22.418], [1.92, 2.142, 19.152], [7.421, 9.194, 21.324], [2.168, 2.194, 21.316], [7.45, 9.094, 19.209], [5.979, 2.194, 22.845], [2.093, 5.746, 19.32], [1.782, 8.273, 17.139], [1.136, 0.492, 16.541], [4.832, 0.442, 22.417], [10.085, 3.943, 22.422], [8.414, 0.387, 18.617], [9.386, 1.56, 15.035], [1.054, 7.442, 21.03], [6.306, 7.445, 21.033], [2.244, 4.023, 18.34], [4.833, 3.943, 22.417], [5.98, 5.693, 22.845], [4.62, 9.971, 15.892], [3.528, 5.228, 15.137], [4.66, 7.86, 17.624], [7.42, 2.194, 21.323], [3.538, 2.191, 22.787], [3.54, 5.694, 22.788], [0.733, 5.692, 22.843], [10.085, 7.442, 22.422], [7.439, 7.283, 17.126], [6.593, 5.362, 17.326], [3.582, 7.439, 20.832], [1.404, 5.116, 14.898], [2.723, 5.776, 17.069], [8.83, 3.942, 20.84], [7.42, 5.694, 21.325], [5.979, 9.196, 22.844], [1.092, 0.313, 18.466], [2.991, 3.341, 16.354], [4.999, 10.176, 18.525], [0.59, 3.001, 15.373], [5.201, 2.304, 15.443], [10.009, 9.447, 18.764], [3.712, 0.601, 14.14], [7.156, 0.722, 15.137], [9.884, 6.946, 17.011], [1.438, 1.012, 14.018], [9.086, 9.855, 13.373], [4.153, 1.569, 17.866]]}, "structure_after_r2SCAN": {"cell_angstrom": [10.5, 10.5, 28.0], "elements": "O O O Si O O Si O O Si Si Si O O Si Si O Si O Si O Si Si Si O O Si O Si O O O Si Si O O Si O O Si O O Si O O O O O O O O O O Si O Si Si O O Si O O O O O O O O Si O O O O Hf Hf O O O O O O O O Hf Hf O O Hf O O O Hf O O O O Hf Hf O O O O Hf O Hf O O O Hf O Hf Hf O O O O O Hf Hf Hf O O O Hf Hf O O Hf O Hf O O O Hf O Hf O O O O Hf O Hf O Nd Nd O O Nd Nd O O O O", "tags": "0110111100111100010000100000110111010111101111010000110011100111100010102121122122212112121111111122221112222122121112211221221112222211211222111111111111", "positions_angstrom": [[9.99, 1.163, 5.352], [6.523, 1.504, 10.496], [3.42, 7.147, 14.74], [6.334, 0.602, 7.141], [10.409, 8.381, 9.282], [7.742, 5.447, 12.348], [8.23, 4.005, 11.816], [0.36, 9.484, 11.458], [8.33, 4.993, 7.844], [7.31, 4.896, 9.108], [10.487, 1.617, 9.185], [4.093, 8.502, 9.759], [8.163, 9.846, 10.838], [0.627, 2.611, 10.25], [10.016, 8.405, 7.732], [2.273, 7.023, 6.962], [2.165, 5.665, 6.064], [7.58, 6.793, 11.451], [5.89, 4.426, 8.428], [10.462, 2.546, 6.141], [2.137, 4.033, 8.133], [7.879, 7.685, 5.918], [4.797, 2.724, 16.531], [8.198, 4.75, 6.227], [9.816, 9.944, 7.231], [5.176, 10.099, 6.589], [4.969, 8.501, 6.811], [7.59, 0.715, 6.123], [6.043, 1.966, 11.951], [7.23, 6.324, 9.919], [8.616, 7.689, 7.356], [4.565, 2.654, 11.785], [0.72, 3.86, 11.221], [9.27, 9.185, 11.833], [2.608, 6.528, 8.487], [7.952, 3.903, 10.214], [9.007, 10.452, 5.906], [10.14, 1.554, 17.916], [2.021, 3.609, 12.172], [7.639, 0.534, 9.884], [0.355, 8.344, 14.394], [3.49, 7.952, 6.367], [5.016, 8.431, 11.918], [8.982, 7.585, 11.698], [8.96, 1.387, 9.581], [5.926, 0.761, 12.973], [8.546, 9.016, 5.155], [9.847, 3.912, 12.112], [6.987, 0.029, 8.506], [0.841, 7.789, 7.011], [8.214, 6.169, 5.384], [1.482, 3.083, 5.78], [4.136, 7.374, 10.958], [3.602, 3.991, 11.82], [6.249, 7.796, 6.073], [5.566, 3.624, 7.029], [2.354, 5.13, 9.32], [4.486, 8.96, 13.323], [0.928, 0.324, 9.248], [2.477, 4.132, 6.548], [10.492, 2.224, 7.723], [7.304, 2.89, 12.542], [4.937, 9.574, 10.704], [2.533, 8.966, 9.647], [6.451, 7.721, 12.094], [5.664, 2.043, 7.342], [4.088, 3.887, 6.401], [4.992, 8.235, 8.4], [1.004, 9.392, 9.957], [6.736, 4.058, 5.98], [1.015, 5.168, 10.274], [9.41, 3.754, 5.797], [3.799, 0.324, 20.42], [8.822, 8.199, 15.177], [2.386, 5.581, 20.905], [5.337, 4.183, 17.04], [2.719, 9.301, 18.831], [9.007, 2.082, 22.384], [9.009, 9.078, 22.386], [0.633, 3.888, 17.306], [1.271, 0.332, 20.62], [6.522, 3.833, 20.62], [0.949, 9.082, 22.432], [5.16, 8.16, 15.305], [10.303, 0.331, 22.012], [5.792, 6.078, 15.274], [9.199, 9.854, 16.058], [2.387, 9.081, 20.905], [8.094, 5.583, 18.671], [9.008, 5.583, 22.387], [8.291, 4.009, 16.555], [0.316, 10.501, 14.541], [7.01, 0.449, 17.031], [3.545, 4.647, 10.318], [7.877, 2.141, 18.83], [4.165, 4.834, 13.034], [3.166, 7.315, 18.143], [9.259, 3.466, 18.23], [9.05, 7.326, 20.427], [3.757, 9.079, 22.378], [9.051, 0.327, 20.429], [0.948, 2.082, 22.433], [1.375, 6.969, 15.451], [6.975, 8.82, 14.703], [9.069, 7.563, 18.277], [6.523, 0.334, 20.619], [3.798, 3.828, 20.422], [1.27, 3.831, 20.617], [5.05, 7.331, 22.007], [2.119, 2.001, 18.771], [7.639, 9.082, 20.912], [2.385, 2.082, 20.904], [7.668, 8.992, 18.807], [6.196, 2.082, 22.433], [2.219, 5.624, 18.931], [1.997, 8.15, 16.85], [1.45, 0.432, 16.164], [5.05, 0.33, 22.005], [10.303, 3.831, 22.011], [8.605, 0.266, 18.167], [9.648, 1.62, 14.657], [1.272, 7.33, 20.619], [6.524, 7.333, 20.622], [2.467, 3.884, 17.989], [5.05, 3.831, 22.006], [6.197, 5.581, 22.434], [4.544, 9.952, 15.905], [3.911, 5.247, 14.99], [4.936, 7.793, 17.397], [7.637, 2.082, 20.912], [3.756, 2.079, 22.375], [3.757, 5.582, 22.376], [0.95, 5.58, 22.431], [10.303, 7.33, 22.011], [7.716, 7.309, 16.712], [6.951, 5.398, 16.877], [3.8, 7.327, 20.42], [1.671, 5.154, 14.585], [3.022, 5.657, 16.788], [9.048, 3.83, 20.429], [7.638, 5.582, 20.914], [6.197, 9.084, 22.433], [1.286, 0.192, 18.096], [3.227, 3.193, 15.982], [5.139, 10.21, 18.223], [0.919, 3.073, 14.969], [5.474, 2.192, 15.183], [10.248, 9.308, 18.413], [3.898, 0.651, 14.144], [7.448, 0.774, 14.822], [10.091, 6.958, 16.526], [1.693, 1.114, 13.67], [9.07, 9.755, 13.331], [4.535, 1.813, 17.789]]}, "notes_on_the_results": {"known_limit": "Where our DFT code holds a lanthanide's 4f shell in the core, it uses pslibrary's PAW files with an added f projector. That projector was set by agreement with VASP, so a repeat in VASP isn't wholly independent. "}, "run_times": ["melt and quench of 2 cells with the learned potential PET-MAD, 64 runs (154 atoms): 2,499 to 5,071 s each on 4 vCPUs (AMD EPYC, Intel Xeon).", "r²SCAN relaxation in our DFT code, 127 runs (154 atoms): 107 to 627 s each on 16 vCPUs (AMD EPYC, Intel Xeon).", "HSE06 single point in our DFT code, 4 runs (154 atoms): 523 to 857 s each on 16 vCPUs (AMD EPYC, Intel Xeon)."]}